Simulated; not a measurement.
{"formula": "Fe2Pd4Au3", "space_group": "C2/m", "property": "Bader charges", "method": {"name": "r²SCAN, with Bader's analysis of the density", "program": "our DFT code", "known_error": "In our tests on over 100 crystals, our DFT code's and VASP's mean charges of an element differed by 0.01 e in the median, and by about 0.3 e at most, in perchlorates, where our DFT code's match a calculation with all the electrons."}, "notes": ["Sites are numbered by element in the order of the structure's list, and are given only where an element's atoms differ by 0.05 e or more.", "A Bader charge is not an oxidation state: in a salt it's usually smaller, and in an alloy it also counts how the atoms share the space.", "Our own script averages the atoms' charges, and gives any maximum of the density on a bond between two like atoms of a non-metal or metalloid to those atoms.", "Electrons between the atoms, as in an electride, count as an atom's unless the density has a maximum there.", "The values leave out spin–orbit coupling.", "The remaining notes are on the crystal's structure and ground state.", "r²SCAN puts the magnetic metals Cr, Fe and Co too low in energy beside many of their compounds, so one that has been made can seem unstable, most of all where that element is among its competing phases.", "r²SCAN can give a metal moments that are too large, or that the real one lacks, and can choose the wrong order."], "structure": {"cell": {"a": 9.218, "b": 2.811, "c": 11.594, "beta": 113.53}, "sites": [["Fe", "4i", 0.4487, 0, 0.7799], ["Pd", "4i", 0.2131, 0, 0.8853], ["Pd", "4i", 0.3163, 0, 0.3242], ["Au", "2a", 0, 0, 0], ["Au", "4i", 0.1026, 0, 0.437]], "relaxed_in": "r²SCAN", "starting_structure": "a calculated one from the Alexandria database"}, "values": {"mean_charges_e": {"Fe": 0.79, "Pd": -0.18, "Au": -0.29}, "charges_of_unlike_sites_e": {"Au1": -0.4, "Au2": -0.23}, "mean_basin_volumes_Å3": {"Fe": 11.0, "Pd": 15.6, "Au": 17.7}}, "ground_state": {"method": "r²SCAN", "program": "our DFT code", "energy_above_hull_meV_per_atom": 68, "magnetic_order": "ferromagnetic"}, "run_times": {"this_property": ["Our DFT code, r²SCAN single point with Bader charges (9 atoms, 960 k-points, spin-polarised): 68 s on 16 vCPUs (AMD EPYC)."]}}